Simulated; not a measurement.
{"formula": "MgS", "space_group": "Fm-3m", "property": "barrier to an atom's migration", "of": {"atom": "S", "mechanism": "interstitial", "path": "the easiest"}, "method": {"name": "r²SCAN in a supercell, on paths from nudged elastic bands in the learned potential PET-MAD", "program": "The DFT code, with UPET 0.3.1 and ASE 3.30 for the paths", "known_error": "For insulators' own interstitials we have compared only four barriers with measurements, and plain r²SCAN was 0.2 to 0.4 eV too low for F in three fluorites, and 0.06 for Ag in AgBr."}, "notes": ["The barrier is the least energy, above the lowest form of one isolated interstitial, at which the hops that were found join into an endless path. The energy to make the interstitial, its binding to other defects, and zero-point motion are left out.", "The supercell has 54 atoms and repeats every 11.0 Å, with the crystal's lattice held. The supercell is neutral, but its interstitial may pass charge to the crystal's bands, and a real one may be charged.", "Within one search, any second potential only recalculates the energies, with no atom moved, and its figures aren't given here.", "Fixed settings of the search for hops, unless a run says otherwise: BFGS relaxes the defect's forms to 0.015 eV/Å or for 150 steps, whichever comes first. A band starts with 5 to 9 images between its ends, and has springs of 1 eV/Å² and the improved tangent. FIRE moves it to 0.3 eV/Å or for 25 steps, and then, with its top image climbing and looser limits for the others, to 0.04 eV/Å or for 80 steps. A band that passes a resting place is split there. A top image that hasn't settled is then moved on its own, by BFGS. A hop is given up if its ends relax to other places, if over 0.12 eV/Å is left on its top image, or if an atom jumps over 2.2 Å between images. In a larger cell BFGS relaxes each form and saddle to 0.01 eV/Å or for 110 steps, with a saddle kept from moving along its band. Any band still running 120 minutes into the search is stopped, and so is any relaxation at 180 minutes.", "Fixed settings of DFT's correction of a hop: it takes up to 10 quasi-Newton steps, which start from the potential's force constants and move no atom over 0.2 Å. They end once the next is predicted to change the energy by under 0.02 eV, or 0.06 after the last that is allowed, and that change is added. A saddle whose first forces reach 0.15 eV/Å (rms) is also tested by a step off it, if any step is left.", "The remaining notes are on the crystal's structure and ground state.", "The gap in r²SCAN is typically 20 to 30% too narrow, by our tests."], "caution": "Some of these results are doubtful; see the notes after them.", "values": {"barrier_eV": 0.25, "path_crosses_the_crystal": "in all three directions", "hops_calculated_in_DFT": [{"between": "two like forms of the interstitial", "atoms_move_by_Å": [2.35, 1.0, 1.0], "saddle_above_the_lowest_form_eV": 0.25}, {"between": "two like forms of the interstitial", "atoms_move_by_Å": [2.04, 1.0, 1.0], "saddle_above_the_lowest_form_eV": 0.69}], "neighbours_of_the_atom_that_moves_farthest": {"at_the_limiting_saddle": "2 Mg at 2.30 Å and 2 S at 2.29 Å", "nearest_other_atom_there": "Mg at 3.09 Å", "nearest_Mg_there_had_they_not_moved": "1.84 Å"}, "by_the_learned_potential_alone": {"barrier_without_size_correction_eV": null, "energies_along_the_limiting_hop_without_size_correction_eV": [0.0, 0.18, 0.38, 0.55, 0.39, 0.17, 0.0], "limiting_hop_bows_by_Å": 0.2}}, "structure": {"cell": {"a": 5.204}, "sites": [["Mg", "4a", 0, 0, 0], ["S", "4b", 0.5, 0.5, 0.5]], "relaxed_in": "r²SCAN", "starting_structure": "a measured one from the Crystallography Open Database"}, "ground_state": {"method": "r²SCAN", "program": "dft", "energy_above_hull_meV_per_atom": 0, "magnetic_order": "none"}, "notes_on_the_results": {"notes": ["The potential's own values, the hops' lengths and the neighbours at the saddle come from structures that the learned potential PET-MAD relaxed and DFT didn't. The potential was trained on r²SCAN.", "As the potential relaxes it in this supercell, without DFT, the interstitial is a pair of S atoms 2.00 Å apart, in place of one on a site of S.", "For the interstitial and the saddle, DFT's energy is that of a structure which the potential relaxed and DFT didn't, since DFT's forces on it were already small.", "The barrier isn't corrected for the strain between the defect and its periodic copies, which is often worth 0.1 eV. The potential's correction, from a cell of 324 atoms (19.1 Å), wasn't applied, since the potential is too far from r²SCAN here.", "The interstitial and the saddle were both started with a spin, and ended with none.", "On the potential's interstitial and saddle, r²SCAN found forces of 0.06 eV/Å (rms), so small that the energy to be gained by relaxing was only estimated.", "The potential's own barrier has no value, since the top of a hop that may decide the barrier changes from 0.55 to 0.71 eV between supercells of 54 and 324 atoms. Taken as they stand, its energies give 0.55 eV in this supercell.", "The search follows a limited number of forms and hops, and can miss a lower path. Of 4 candidate hops, all were followed to a saddle, and 1 of those proved to be several hops in a row.", "The remaining notes are on the crystal's structure and ground state.", "Learned potentials relaxed some other structures of this formula and put them higher, and DFT didn't calculate them, so one may still be lower."]}, "run_times": {"this_property": ["The learned potential PET-MAD, relaxations and nudged elastic bands for an interstitial's hops (55 atoms, at least 4 paths, minima and saddles relaxed again with 325 atoms): 1.9 min on 16 vCPUs (Intel Xeon).", "The learned potential PET-MAD, finite-difference Hessian to precondition DFT's steps, 3 runs (55 atoms): 36 to 38 s each on 4 vCPUs (AMD EPYC), summing to 1.9 min.", "r²SCAN single point, 4 runs (55 atoms, 1 k-point, spin-polarised): 23 to 26 s each on 4 vCPUs (AMD EPYC), summing to 96 s.", "Together these used 44 vCPU-minutes."]}}